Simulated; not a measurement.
{"material": "amorphous Si₇₀H₁₁N₁₁C₈ at 2.339 g/cm³", "family": "covalent amorphous films", "design": {"base": "Si", "second": "N", "second_percent": 11, "third": "C", "third_percent": 8, "fourth": "H", "fourth_percent": 11, "packing": 97}, "nominal_atomic_percent": {"C": 8.0, "H": 11.0, "N": 11.0, "Si": 70.0}, "method": "One cell of this glass, which learned potentials quenched from the melt and DFT then relaxed. One cell's values scatter about the glass's. Springs hindered gas molecules from forming while it was hot, and where there is Si they also hinder any O from bonding to C or H. The density is an input. So fast a quench leaves far more dangling bonds than a real film has, and the composition may really crystallise or unmix. VASP then calculated the cells in r²SCAN+rVV10 at one k-point, without spin. A cell counts as relaxed if no force is over 0.15 eV/Å. A learned potential proposes how the ions follow a strain or a field, and directions in which it slides are pinned. That can leave one cell's modulus a fifth too high. The moduli are Voigt's averages, an upper bound. Neighbours are counted within 0.4 Å of the sum of their covalent radii but not across four-membered rings, and their means are over the atoms other than hydrogen. The mean bond length averages each kind of bond's median, and leaves out bonds to hydrogen. The formation energy is from the elements' crystals and molecules, whose runs had their own cutoff and k-meshes, with no correction. The electrons' responses are plain r²SCAN's. The spectrum is of independent electrons on a finer mesh, with the empty bands raised by HSE06's shift. The index is at 633 nm, from ε∞ in a finite field, with that spectrum's dispersion. A defect's absorption can pull a cell's index below √ε∞.", "check_against_measurements": {"summary": "Against measurements on deposited films, at their measured densities, this method's mean error, and its root-mean-square error in a change, were: Young's modulus 15% high and 31% (9 cases, and 4 with no value); index 31% high and 76% (10 cases, and 7 with no value); dielectric constant κ 4% low and 23% (13 cases, and 1 with no value). Over amorphous materials of all sorts, they were 1% high and 2% for 50 bond lengths, and 1% high and 13% for 53 coordination numbers. The index did no better than predicting no change. No formation energy or thermal conductivity was compared.", "properties": {"Young's modulus": {"bar": "missed, with an error in a change of 31%, against a bar of 22% and 143% for predicting no change", "least_change_taken_as_resolved": "37%"}, "dielectric constant κ": {"bar": "missed, with an error in a change of 23%, against a bar of 15% and 40% for predicting no change", "least_change_taken_as_resolved": "27%"}, "mean bond length": {"bar": "missed, with an error in a change of 2.7% among films, against a bar of 2% and 22% for predicting no change", "least_change_taken_as_resolved": "4%"}, "mean coordination number": {"bar": "missed, with an error in a change of 13% (15% among films), against a bar of 10% and 69% for predicting no change", "least_change_taken_as_resolved": "17%"}}, "failed": {"refractive index": "an error in a change of 76%, against a bar of 3.5% and 18% for predicting no change"}}, "atoms_in_the_cell": {"C": 9, "H": 12, "N": 12, "Si": 76}, "density_g_per_cm3": 2.339, "youngs_modulus_gpa": 132.925, "mean_coordination": 3.794, "mean_bond_length_angstrom": 2.17, "formation_energy_ev_per_atom": 0.02, "pressure_gpa": -2.815, "bulk_modulus_gpa": 77.226, "shear_modulus_gpa": 54.786, "electronic_dielectric_constant": 11.912, "hse06_gap_between_levels_at_gamma_ev": 0.846, "failures": [], "structure_from_the_learned_potential": {"cubic_cell_side_angstrom": 11.981, "positions_angstrom": {"C": [[10.798, 0.733, 2.198], [4.381, 0.87, 0.595], [1.351, 8.304, 11.545], [2.463, 5.871, 4.281], [2.297, 1.069, 10.313], [0.579, 5.219, 11.524], [0.683, 10.163, 1.877], [0.001, 6.99, 2.155], [0.801, 9.995, 6.544]], "H": [[3.138, 8.619, 5.935], [4.55, 6.494, 2.616], [3.595, 7.549, 7.242], [3.334, 10.109, 7.55], [7.059, 10.263, 9.959], [6.385, 8.401, 10.375], [8.277, 10.198, 5.185], [3.178, 2.852, 8.535], [4.283, 8.051, 4.317], [1.456, 3.464, 2.897], [5.639, 6.754, 11.97], [7.321, 7.018, 1.15]], "N": [[2.81, 3.316, 0.306], [11.396, 0.582, 10.982], [10.347, 8.157, 6.041], [11.933, 5.236, 4.706], [2.607, 8.127, 2.274], [0.76, 6.836, 6.827], [0.946, 8.516, 4.46], [3.375, 10.219, 0.585], [11.981, 2.814, 0.234], [1.649, 3.984, 6.582], [1.569, 0.73, 1.057], [1.097, 4.226, 2.326]], "Si": [[2.813, 1.578, 0.108], [6.869, 11.004, 11.229], [7.196, 7.577, 5.265], [8.713, 6.531, 0.969], [3.126, 3.073, 6.049], [0.093, 8.302, 5.991], [11.87, 1.165, 0.641], [10.011, 7.392, 11.217], [10.228, 9.716, 11.14], [6.136, 10.983, 6.703], [0.815, 5.612, 3.254], [1.609, 8.282, 9.62], [4.275, 4.326, 0.408], [1.439, 4.883, 9.843], [6.099, 7.752, 9.074], [8.911, 0.661, 1.769], [3.503, 7.179, 3.417], [4.17, 6.599, 11.799], [7.739, 2.352, 0.55], [4.565, 11.262, 11.733], [0.892, 11.746, 10.363], [7.143, 5.634, 9.255], [7.123, 8.823, 7.263], [3.931, 0.315, 9.646], [10.239, 4.965, 5.045], [5.608, 1.681, 1.606], [7.618, 0.537, 7.741], [0.76, 10.207, 8.465], [0.441, 2.89, 7.421], [10.468, 9.98, 8.839], [0.167, 6.918, 0.173], [3.877, 4.587, 4.391], [10.58, 3.461, 8.97], [3.696, 5.555, 9.732], [2.628, 0.679, 5.658], [9.447, 8.347, 7.572], [1.891, 2.554, 9.234], [2.188, 9.541, 5.291], [10.744, 1.956, 3.656], [9.388, 3.796, 3.177], [7.72, 1.156, 10.501], [6.808, 2.243, 4.936], [0.979, 8.491, 2.731], [8.72, 1.907, 6.207], [5.513, 4.128, 10.3], [9.132, 4.251, 0.83], [11.072, 1.325, 6.028], [0.398, 11.5, 5.371], [10.134, 1.216, 9.879], [2.943, 8.484, 0.589], [7.56, 9.519, 4.052], [6.877, 4.62, 7.157], [11.045, 4.031, 11.354], [3.9, 11.485, 7.425], [5.1, 3.761, 2.489], [11.362, 11.045, 2.961], [9.423, 9.59, 2.597], [8.692, 10.599, 0.621], [6.915, 0.643, 3.239], [5.71, 1.945, 9.254], [9.882, 0.019, 7.892], [5.74, 10.951, 4.324], [10.133, 7.368, 2.627], [0.444, 9.909, 11.929], [6.062, 5.567, 5.166], [3.359, 11.185, 3.94], [5.432, 2.707, 6.959], [0.324, 6.541, 8.53], [1.286, 5.525, 5.778], [9.465, 7.115, 4.91], [9.745, 6.456, 9.049], [9.201, 4.005, 7.056], [2.292, 11.199, 1.717], [3.772, 7.59, 8.72], [7.084, 4.152, 3.63], [1.241, 3.925, 0.667]]}}, "structure_relaxed_by_dft": {"cubic_cell_side_angstrom": 11.981, "positions_angstrom": {"C": [[10.798, 0.731, 2.2], [4.399, 0.833, 0.59], [1.365, 8.284, 11.533], [2.457, 5.892, 4.308], [2.324, 1.061, 10.302], [0.587, 5.211, 11.51], [0.704, 10.156, 1.87], [11.977, 6.982, 2.156], [0.765, 9.993, 6.551]], "H": [[3.145, 8.642, 5.938], [4.567, 6.478, 2.647], [3.571, 7.424, 7.141], [3.256, 10.094, 7.551], [7.158, 10.247, 9.973], [6.228, 8.48, 10.336], [8.283, 10.237, 5.214], [3.222, 2.821, 8.499], [4.272, 8.084, 4.33], [1.622, 3.512, 2.863], [5.682, 6.751, 11.856], [7.299, 7.033, 1.22]], "N": [[2.826, 3.302, 0.272], [11.414, 0.569, 11.001], [10.307, 8.184, 6.049], [11.924, 5.235, 4.697], [2.61, 8.091, 2.261], [0.713, 6.835, 6.825], [0.925, 8.534, 4.455], [3.395, 10.19, 0.585], [0.005, 2.812, 0.249], [1.617, 3.971, 6.588], [1.592, 0.724, 1.062], [1.203, 4.256, 2.306]], "Si": [[2.833, 1.562, 0.097], [6.888, 10.973, 11.244], [7.181, 7.597, 5.273], [8.691, 6.548, 1.011], [3.104, 3.061, 6.048], [0.056, 8.31, 5.987], [11.891, 1.163, 0.667], [9.982, 7.416, 11.264], [10.252, 9.728, 11.18], [6.047, 10.962, 6.706], [0.826, 5.611, 3.25], [1.593, 8.253, 9.599], [4.288, 4.302, 0.421], [1.456, 4.874, 9.84], [6.038, 7.777, 9.044], [8.924, 0.678, 1.782], [3.511, 7.187, 3.431], [4.204, 6.574, 11.805], [7.709, 2.403, 0.625], [4.578, 11.22, 11.726], [0.917, 11.736, 10.365], [7.148, 5.684, 9.226], [7.085, 8.847, 7.256], [3.967, 0.296, 9.655], [10.232, 4.963, 5.057], [5.605, 1.661, 1.625], [7.559, 0.584, 7.591], [0.743, 10.205, 8.472], [0.412, 2.871, 7.448], [10.452, 9.987, 8.863], [0.163, 6.911, 0.172], [3.865, 4.595, 4.405], [10.57, 3.464, 8.994], [3.704, 5.549, 9.736], [2.592, 0.673, 5.676], [9.403, 8.377, 7.581], [1.925, 2.548, 9.215], [2.171, 9.535, 5.298], [10.95, 2.019, 3.626], [9.373, 3.755, 3.224], [7.779, 1.146, 10.628], [6.809, 2.317, 4.834], [0.981, 8.478, 2.719], [8.712, 1.893, 6.049], [5.557, 4.122, 10.274], [9.154, 4.267, 0.874], [11.035, 1.305, 6.1], [0.35, 11.495, 5.381], [10.139, 1.226, 9.927], [2.96, 8.455, 0.58], [7.564, 9.543, 4.077], [6.902, 4.646, 7.14], [11.043, 4.032, 11.37], [3.836, 11.467, 7.454], [5.072, 3.734, 2.511], [11.372, 11.034, 2.957], [9.423, 9.589, 2.612], [8.701, 10.62, 0.643], [6.947, 0.636, 3.225], [5.773, 1.901, 9.208], [9.8, 0.022, 7.971], [5.741, 10.983, 4.339], [10.136, 7.36, 2.666], [0.474, 9.911, 11.922], [6.063, 5.59, 5.153], [3.347, 11.204, 3.946], [5.486, 2.73, 6.909], [0.289, 6.514, 8.533], [1.267, 5.53, 5.78], [9.448, 7.09, 4.946], [9.671, 6.52, 9.092], [9.2, 3.932, 7.04], [2.32, 11.196, 1.717], [3.737, 7.522, 8.62], [7.066, 4.236, 3.56], [1.265, 3.925, 0.65]]}}, "run_times": ["melt and quenches on learned NEPs in LAMMPS, and an anneal on PET-MAD-S 1.6, 6 runs (107 to 110 atoms): 4,404 to 5,458 s each on 4 vCPUs (AMD EPYC).", "r²SCAN+rVV10 relaxation in VASP, 6 runs (107 to 110 atoms): 419 to 822 s each on 16 vCPUs (AMD EPYC, Intel Xeon).", "r²SCAN response to a field in VASP, 3 runs (109 to 110 atoms): 909 to 2,118 s each on 16 vCPUs (AMD EPYC, Intel Xeon).", "r²SCAN+rVV10 force constants in VASP, 3 runs (109 to 110 atoms): 597 to 681 s each on 16 vCPUs (AMD EPYC, Intel Xeon).", "r²SCAN+rVV10 elastic constants in VASP, 6 runs (107 to 110 atoms): 862 to 3,352 s each on 16 vCPUs (AMD EPYC, Intel Xeon).", "HSE06 levels in VASP, 4 runs (107 to 110 atoms): 115 to 253 s each on 16 vCPUs (AMD EPYC, Intel Xeon).", "r²SCAN optical spectrum in VASP, 4 runs (107 to 110 atoms): 519 to 946 s each on 16 vCPUs (AMD EPYC, Intel Xeon).", "r²SCAN response to a field in VASP, with no result: 77 s on 16 vCPUs (Intel Xeon)."]}